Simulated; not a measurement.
{"formula": "Sr5Al3F19", "space_group": "I4/m", "property": "refractive index and optical absorption", "method": {"name": "r²SCAN by independent particles, moved to HSE06's gap, without excitons, local fields, phonons or spin–orbit coupling", "program": "dft", "known_error": "In our tests on 54 crystals with direct gaps over 1.2 eV, it missed the refractive index measured below the gap by 3% on average, while Abbe numbers were about a quarter too high, and absorption near the edge was often only half the measured."}, "notes": ["The onsets rest on HSE06's gap, which is too narrow in such halides, and leave out excitons, which lower a real edge and so take back part of that error. In our tests on five, that gap lay from 1.5 eV under the measured edge of absorption to 0.3 above it.", "The remaining notes are on the crystal's structure and ground state.", "The gap of a halide in r²SCAN is typically 25 to 35% too narrow, by our tests."], "values": {"refractive_index_at_long_wavelengths": 1.45, "electronic_permittivity": 2.09, "refractive_index_at_589_nm": 1.45, "refractive_index_at_589_nm_by_polarisation": {"across c": 1.45, "along c": 1.46}, "birefringence_at_long_wavelengths": 0.008, "birefringence_at_589_nm": 0.008, "abbe_number": 120, "onset_of_direct_absorption_at_1_per_μm_eV": 9.38, "onset_above_band_gap_eV": 0.08, "onset_of_direct_absorption_at_10_per_μm_eV": 10.69, "direct_absorption_at_589_nm_per_μm": 0, "efficiency_of_an_ideal_solar_cell_0.5_μm_thick_by_direct_absorption_percent": 0.0}, "structure": {"cell": {"a": 14.052, "c": 7.151}, "sites": [["Sr", "4d", 0, 0.5, 0.25], ["Sr", "8h", 0.0544, 0.2178, 0], ["Sr", "8h", 0.2535, 0.4239, 0], ["Al", "4e", 0, 0, 0.2523], ["Al", "8h", 0.1788, 0.6593, 0], ["F", "2a", 0, 0, 0], ["F", "2b", 0, 0, 0.5], ["F", "8h", 0.0728, 0.3831, 0], ["F", "8h", 0.1151, 0.5476, 0], ["F", "8h", 0.2327, 0.2457, 0], ["F", "16i", 0.047, 0.8818, 0.2406], ["F", "16i", 0.0949, 0.7009, 0.1748], ["F", "16i", 0.1051, 0.2441, 0.3276]], "relaxed_in": "r²SCAN", "starting_structure": "a calculated one from the Materials Project"}, "ground_state": {"method": "r²SCAN", "program": "dft", "energy_above_hull_meV_per_atom": 12, "magnetic_order": "none"}, "notes_on_the_results": {"notes": ["Every transition is moved up by 1.35 eV, which makes the least direct gap 9.32 eV, as in HSE06. The band gap in HSE06 is 9.30 eV, and without phonons nothing is absorbed between the two.", "The transition across r²SCAN's least direct gap, at Γ, is allowed: its Kane energy 2|p|²/m is 1.70 eV, as a mean over polarisations (2.6 across c and 0.00 along c). That is summed over the 2 transitions within about 0.03 eV of the lowest.", "Some polarisation reaches 1 per μm at 9.35 eV, and at 9.44 eV all of them do, a spread of 0.09 eV. By axis, it is first reached at 9.35 eV across c and 9.44 eV along c.", "Up to 16 eV, the mean ε₂, smoothed by 0.1 eV, has a peak of 2.3 at 13.1 eV."]}, "run_times": {"this_property": ["HSE06 single point with band energies (54 atoms, 3×3×3 k-mesh, bands at 4 k-points): 93 s on 32 vCPUs (AMD EPYC).", "r²SCAN single point with independent-particle optics (54 atoms, 24 k-points, 428 bands, k·p interpolation between the k-points): 62 s on 16 vCPUs (AMD EPYC).", "r²SCAN single point with independent-particle optics (54 atoms, 24 k-points, 1 k-point for the optics, 175 empty bands): 30 s on 16 vCPUs (AMD EPYC).", "Together these used 74 vCPU-minutes."]}}